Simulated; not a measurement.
{"formula": "Ca2MgPt4Zn3", "space_group": "P-4m2", "property": "relaxed structure and formation energy", "method": {"name": "r²SCAN", "program": "our DFT code", "known_error": "On alloys and other crystals with few anions or none in our tests, it missed measured formation enthalpies by 0.05 eV per atom and volumes by 1.5% on average. Its competing phases and elements may have used any of our builds. Put on one zero, their energies agreed within 0.13 meV per atom in nine of ten, but about one magnetic run in fifty ended in another state."}, "notes": ["A learned potential took the relaxation's first steps, and DFT finished it. No distortion of lower symmetry was looked for, except any that an order of spins or orbitals brings, so the crystal may be unstable against one.", "The values with spin–orbit coupling rest on a further run, with no atom moved. All the others leave it out. In our tests on six compounds, our DFT code and VASP differed by 0.01 eV per atom on average in the coupling's effect on the formation energy.", "The hull is built from a list of measured and predicted phases of these elements, in the same method. Most of those were relaxed by a learned potential and then loosely by DFT, which in a few left the potential's cell as it was.", "In our tests the cohesive energies of 22 transition metals missed by 0.4 eV per atom on average, and a compound carries its elements' errors in proportion.", "The states at the Fermi level are averaged over about 0.1 eV.", "A label such as Pt1 counts that element's sites, in the structure's order.", "Our list of phases has no other structure of this formula, so none was compared."], "values": {"formation_energy_eV_per_atom": -0.789, "energy_above_hull_meV_per_atom": 54, "cohesive_energy_eV_per_atom": 4.09, "band_gap_eV": 0.0, "states_at_fermi_level_per_eV_per_atom": 0.33, "unenhanced_sommerfeld_coefficient_mJ_per_K2_per_mol_of_atoms": 0.77, "density_g_per_cm3": 9.58, "volume_Å3_per_atom": 18.73, "magnetic_order": "none", "formation_energy_with_spin_orbit_eV_per_atom": -0.756, "band_gap_with_spin_orbit_eV": 0.0, "states_at_fermi_level_with_spin_orbit_per_eV_per_atom": 0.31, "dimensions_of_bonding": 3, "is_polar": false, "nearest_neighbours_Å": {"Pt–Zn": 2.46, "Mg–Pt": 2.6, "Ca–Zn": 3.14}, "neighbours": {"Ca": "6 Zn (4 at 3.14 and 2 at 3.55 Å), 8 Pt (4 at 3.21 and 4 at 3.31 Å) and 2 Mg at 3.55 Å", "Mg": "4 Pt at 2.60 Å, 4 Zn at 2.93 Å and 4 Ca at 3.55 Å [distorted cuboctahedron]", "Pt1 and Pt2": "4 Zn at 2.52 Å, 4 Pt at 2.93 Å and 4 Ca at 3.31 Å [distorted cuboctahedron]", "Pt3": "3 Zn (1 at 2.46 and 2 at 2.60 Å), 2 Mg at 2.60 Å and 4 Ca at 3.21 Å", "Zn1": "4 Pt at 2.60 Å, 4 Mg at 2.93 Å and 4 Ca at 3.55 Å [distorted cuboctahedron]", "Zn2": "5 Pt (1 at 2.46 and 4 at 2.52 Å) and 4 Ca at 3.14 Å"}, "lowest_mixture_of_other_formulas": [{"formula": "CaPtZn", "space_group": "Pnma", "share_of_atoms": 0.3, "formation_energy_eV_per_atom": -0.862, "structure_is_by_analogy": true}, {"formula": "CaPt2Zn3", "space_group": "P6/mmm", "share_of_atoms": 0.3, "formation_energy_eV_per_atom": -0.729, "structure_is_by_analogy": true}, {"formula": "MgPt", "space_group": "P4/mmm", "share_of_atoms": 0.2, "formation_energy_eV_per_atom": -0.912, "structure_is_by_analogy": true}, {"formula": "CaPt2Zn", "space_group": "R-3m", "share_of_atoms": 0.2, "formation_energy_eV_per_atom": -0.917, "structure_is_by_analogy": true}], "energy_above_that_mixture_meV_per_atom": 54}, "structure": {"cell": {"a": 4.137, "c": 10.942}, "sites": [["Ca", "2g", 0, 0.5, 0.2636], ["Mg", "1a", 0, 0, 0], ["Pt", "1c", 0.5, 0.5, 0.5], ["Pt", "1d", 0, 0, 0.5], ["Pt", "2g", 0, 0.5, 0.8565], ["Zn", "1b", 0.5, 0.5, 0], ["Zn", "2g", 0, 0.5, 0.6313]], "relaxed_in": "r²SCAN", "before_relaxation": {"source": "a calculated one from the Alexandria database", "space_group": "P-4m2", "cell": {"a": 4.128, "c": 11.269}, "sites": [["Ca", "2g", 0, 0.5, 0.262], ["Mg", "1a", 0, 0, 0], ["Pt", "1c", 0.5, 0.5, 0.5], ["Pt", "1d", 0, 0, 0.5], ["Pt", "2g", 0, 0.5, 0.8548], ["Zn", "1b", 0.5, 0.5, 0], ["Zn", "2g", 0, 0.5, 0.6336]]}}, "notes_on_the_results": {"notes": ["The formation energy is relative to fcc Ca, hcp Mg, fcc Pt and hcp Zn.", "No lower state came from starting with parallel spins."]}, "run_times": {"relaxation_and_ground_state": ["The learned potential PET-MAD, first guess at the structure, which DFT may not use (10 atoms): 10 s on 4 vCPUs (Intel Xeon).", "Our DFT code, r²SCAN single point, 5 runs (10 atoms): from 12 s (196 k-points, light settings) to 22 s (432 k-points) on 4 vCPUs (AMD EPYC), summing to 88 s.", "Our DFT code, r²SCAN relaxation (10 atoms, 196 k-points, 4 steps): 19 s on 4 vCPUs (AMD EPYC).", "Our DFT code, r²SCAN relaxation (10 atoms, 432 k-points, 5 steps): 16 s on 16 vCPUs (AMD EPYC).", "Our DFT code, r²SCAN single point with band energies (10 atoms, 256 k-points, bands at 115 k-points): 12 s on 16 vCPUs (AMD EPYC).", "Our DFT code, r²SCAN single point with density of states (10 atoms, 147 k-points, 1,176-point k-mesh for the density of states): 33 s on 4 vCPUs (AMD EPYC).", "Our DFT code, r²SCAN+SOC single point with density of states (10 atoms, 147 k-points, 1,176-point k-mesh for the density of states): 35 s on 16 vCPUs (AMD EPYC).", "Together these used 27 vCPU-minutes."]}}